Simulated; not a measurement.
{"formula": "C15H11NOS2", "space_group": "P-1", "property": "band gap under pressure", "method": {"name": "r²SCAN+rVV10, from cells of slightly less and more volume with the shape and atoms relaxed, at 0 K", "program": "dft", "known_error": "In our tests of r²SCAN on nine mostly stiff crystals without moments, the gap's dE/d ln V was on average 1.0 eV from the measured one and its dE/dP 7 meV per GPa, though a soft crystal's error per GPa can be many times that."}, "notes": ["Its molecules, chains or layers are only weakly bound to one another, so the modulus, and any slope per GPa, is rough.", "The remaining notes are on the crystal's structure and ground state.", "In a crystal of molecules, the gap in r²SCAN+rVV10 was typically 35 to 45% narrower than by G₀W₀ in our tests."], "values": {"gap_slope_with_pressure_meV_per_GPa": -199, "gap_slope_with_log_volume_eV": 2.11, "least_direct_gap_slope_with_log_volume_eV": 2.08, "hydrostatic_bulk_modulus_GPa": 10.6}, "structure": {"cell": {"a": 5.542, "b": 9.475, "c": 12.05, "alpha": 85.32, "beta": 88.01, "gamma": 85.29}, "sites": [["C", "2i", 0.0169, 0.201, 0.4017], ["C", "2i", 0.0219, 0.3331, 0.4615], ["C", "2i", 0.0248, 0.9485, 0.2957], ["C", "2i", 0.1744, 0.0099, 0.6374], ["C", "2i", 0.1777, 0.8839, 0.5856], ["C", "2i", 0.2135, 0.1583, 0.3331], ["C", "2i", 0.2181, 0.0342, 0.2796], ["C", "2i", 0.2845, 0.3256, 0.0166], ["C", "2i", 0.2703, 0.7599, 0.877], ["C", "2i", 0.3, 0.6996, 0.2731], ["C", "2i", 0.3626, 0.4026, 0.1013], ["C", "2i", 0.3652, 0.569, 0.2172], ["C", "2i", 0.3511, 0.8341, 0.9608], ["C", "2i", 0.4295, 0.2084, 0.9866], ["C", "2i", 0.414, 0.6407, 0.8469], ["H", "2i", 0.0936, 0.4187, 0.4071], ["H", "2i", 0.14, 0.3144, 0.5332], ["H", "2i", 0.1583, 0.6307, 0.5083], ["H", "2i", 0.1162, 0.3599, 0.9755], ["H", "2i", 0.1006, 0.7923, 0.837], ["H", "2i", 0.3246, 0.0766, 0.6253], ["H", "2i", 0.2409, 0.9257, 0.9876], ["H", "2i", 0.3304, 0.8531, 0.5316], ["H", "2i", 0.3656, 0.2235, 0.3216], ["H", "2i", 0.3712, 0.0041, 0.2257], ["H", "2i", 0.3745, 0.149, 0.9199], ["O", "2i", 0.4282, 0.7388, 0.3425], ["N", "2i", 0.2423, 0.5216, 0.1401], ["S", "2i", 0.0248, 0.7914, 0.2261], ["S", "2i", 0.3613, 0.5261, 0.7483]], "relaxed_in": "r²SCAN+rVV10", "starting_structure": "a measured one from the Crystallography Open Database"}, "ground_state": {"method": "r²SCAN+rVV10", "program": "dft", "energy_above_hull_meV_per_atom": 196, "band_gap_eV": 2.34, "magnetic_order": "none"}, "notes_on_the_results": {"notes": ["With 2% less and more volume (steps of 0.02 in ln V), and the shape and atoms relaxed, the pressure changes by +0.23 and −0.19 GPa, which is a bulk modulus of 10.6 GPa. Each 1% of volume changes a by 0.33%, b by 0.24% and c by 0.42%, and the angles too.", "The r²SCAN+rVV10 gap changes by −43 meV when squeezed and by +41 meV when stretched, so dE/d ln V is 2.11 eV and dE/dP is −199.1 meV per GPa.", "The least direct gap changes by −42 meV when squeezed and by +41 meV when stretched, so its dE/d ln V is 2.08 eV and its dE/dP is −195.8 meV per GPa.", "The remaining notes are on the crystal's structure and ground state.", "Its volume ends 8% smaller than in the measured structure from which it began. The calculation leaves out thermal and zero-point expansion."]}, "run_times": {"this_property": ["r²SCAN+rVV10 relaxation in a fixed cell, 11 runs (60 atoms, 64 k-points): from 46 s (1 step) to 2.4 min (8 steps) on 16 vCPUs, summing to 18 min.", "r²SCAN+rVV10 single point with band energies, 3 runs (60 atoms, 16 k-points, bands at 46 k-points): 19 to 32 s each on 16 vCPUs (Intel Xeon), summing to 72 s.", "Together these used 5.2 vCPU-hours."]}}